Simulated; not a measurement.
{"formula": "C16H22N2O5", "space_group": "P1", "property": "effective masses", "method": {"name": "r²SCAN+rVV10 without spin–orbit coupling or phonons, as the bare bands' conductivity masses, averaged over each edge's carriers at 300 K", "program": "The DFT code and BoltzTraP2 26.3.1"}, "notes": ["A carrier's mass is the harmonic mean over directions.", "The distance to the next band is the least at one k-point, among the states within 0.1 eV of the edge.", "A density-of-states mass gives the effective density of states at 300 K, and can lie under the conductivity mass where a band isn't parabolic.", "Values are capped at 50 mₑ. A heavier mass is only rough, and the interpolation's noise can make it far too light.", "Coordinates of k are in the reciprocal axes of the conventional cell.", "The remaining notes are on the crystal's structure and ground state.", "In a crystal of molecules, the gap in r²SCAN+rVV10 was typically 35 to 45% narrower than by G₀W₀ in our tests."], "structure": {"cell": {"a": 5.023, "b": 5.454, "c": 13.994, "alpha": 83.19, "beta": 81.6, "gamma": 88.49}, "sites": [["C", "1a", 0, 0, 0], ["C", "1a", 0.0244, 0.2075, 0.585], ["C", "1a", 0.1021, 0.7877, 0.6678], ["C", "1a", 0.1159, 0.5329, 0.3961], ["C", "1a", 0.1689, 0.7305, 0.3236], ["C", "1a", 0.1942, 0.4654, 0.7947], ["C", "1a", 0.2145, 0.1618, 0.9373], ["C", "1a", 0.3246, 0.341, 0.9967], ["C", "1a", 0.3988, 0.7219, 0.2445], ["C", "1a", 0.4325, 0.0012, 0.8889], ["C", "1a", 0.7386, 0.4704, 0.171], ["C", "1a", 0.7186, 0.7468, 0.4637], ["C", "1a", 0.7732, 0.9432, 0.391], ["C", "1a", 0.8931, 0.5431, 0.4677], ["C", "1a", 0.914, 1.0105, 0.665], ["C", "1a", 1.0006, 0.9381, 0.3217], ["H", "1a", 0.0499, 0.0904, 0.2654], ["H", "1a", 0.1188, 0.7064, 0.5992], ["H", "1a", 0.0834, 0.9092, 0.063], ["H", "1a", 0.2463, 0.3729, 0.397], ["H", "1a", 0.168, 0.472, 0.0208], ["H", "1a", 0.3027, 0.8465, 0.6753], ["H", "1a", 0.3549, 0.9057, 0.8347], ["H", "1a", 0.3901, 0.2371, 0.0608], ["H", "1a", 0.4945, 0.4429, 0.9543], ["H", "1a", 0.4928, 0.8616, 0.9444], ["H", "1a", 0.6078, 0.1077, 0.8552], ["H", "1a", 0.5418, 0.7514, 0.5181], ["H", "1a", 0.6895, 0.5601, 0.102], ["H", "1a", 0.6378, 0.1012, 0.3891], ["H", "1a", 0.6392, 0.3157, 0.5686], ["H", "1a", 0.7105, 0.9599, 0.6565], ["H", "1a", 0.7626, 0.2724, 0.1695], ["H", "1a", 0.8156, 0.5652, 0.7669], ["H", "1a", 0.9203, 0.5519, 0.1873], ["H", "1a", 0.8241, 0.1078, 0.0256], ["H", "1a", 0.8992, 0.0899, 0.7339], ["H", "1a", 0.9363, 0.8593, 0.9589], ["O", "1a", 0.0656, 0.3016, 0.8647], ["O", "1a", 0.2687, 0.2377, 0.5617], ["O", "1a", 0.4392, 0.4855, 0.7741], ["O", "1a", 0.465, 0.8918, 0.1818], ["O", "1a", 0.521, 0.5, 0.2477], ["N", "1a", 0.8369, 0.3495, 0.5433], ["N", "1a", 1.0141, 0.6072, 0.7498]], "relaxed_in": "r²SCAN+rVV10", "starting_structure": "a measured one from the Crystallography Open Database"}, "values": {"electron_mass_mₑ": 4.9, "electron_masses_by_direction_mₑ": {"at 9° from b": 2.4, "at 10° from a": 5.3, "normal to the ab plane": "over 50"}, "electron_density_of_states_mass_mₑ": 4.5, "effective_density_of_conduction_states_at_300_K_per_cm3": 2.4e+20, "conduction_bottom_at": "zone-boundary point k = (0.5, 0.5, 0)", "distance_to_the_next_conduction_band_eV": 0.82, "hole_mass_mₑ": 9.5, "hole_masses_by_direction_mₑ": {"at 16° from b": 4.6, "at 18° from a": 10, "normal to the ab plane": "over 50"}, "hole_density_of_states_mass_mₑ": 7.0, "effective_density_of_valence_states_at_300_K_per_cm3": 4.7e+20, "valence_top_at": "zone-boundary point k = (0, 0.5, 0.5)", "distance_to_the_next_valence_band_eV": 0.32}, "ground_state": {"method": "r²SCAN+rVV10", "program": "dft", "energy_above_hull_meV_per_atom": 141, "magnetic_order": "none"}, "notes_on_the_results": {"notes": ["Electrons, whose edge lies at the zone-boundary point k = (0.5, 0.5, 0): 2.35 mₑ at 9° from b, 5.26 at 10° from a and 1100 normal to the ab plane, with a harmonic mean of 4.86. Their density-of-states mass, with all bands and valleys, is 4.50 mₑ. At the edge's own wavevector, the next band lies 1.10 eV higher. Among the states within 0.1 eV of the edge, that vertical distance falls to about 0.82 eV.", "Holes, whose edge lies at the zone-boundary point k = (0, 0.5, 0.5): 4.63 mₑ at 16° from b, 10.1 at 18° from a and 4900 normal to the ab plane, with a harmonic mean of 9.51. Their density-of-states mass, with all bands and valleys, is 7.03 mₑ. At the edge's own wavevector, the next band lies 0.48 eV lower. Among the states within 0.1 eV of the edge, that vertical distance falls to about 0.32 eV.", "The remaining notes are on the crystal's structure and ground state.", "Its volume ends 11% smaller and its cell's c ends 6% shorter than in the measured structure from which it began. The calculation leaves out thermal and zero-point expansion."], "on_the_method": {"known_error": "We have no test on crystals of molecules or on bands as narrow as its electrons' and holes', whose masses depend strongly on the functional, and whose real carriers often hop as small polarons."}}, "run_times": {"this_property": ["r²SCAN+rVV10 single point with band energies, 4 runs (45 atoms, 32 k-points): from 16 s (bands at 178 k-points) to 63 s (bands at 320 k-points) on 16 vCPUs, summing to 2.4 min.", "BoltzTraP2, band interpolation and Boltzmann transport (45 atoms, 3 bands, 220 irreducible k-points): 2 s on 4 vCPUs (AMD EPYC).", "Together these used 38 vCPU-minutes."]}}